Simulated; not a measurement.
{"material": "amorphous SiO₂/largely crystalline HfO₂ with an oxide layer of 75% Al and 25% Lu", "family": "dipole layers between amorphous silica and largely crystalline hafnia", "design": {"dopant": "Al", "codopant": "Lu", "share": 25}, "added_cations_1e14_per_cm2": {"Al": 5.44, "Lu": 1.81}, "method": "Learned potentials made this structure. NEP89 quenched the two films, and PET-MAD relaxed them, and then, with every mass set to 25 u, melted the middle of the stack at 5000 K, held it at 3200 K for 4.5 ps, cooled it to 1400 K in 9 ps and then to 100 K, and relaxed it. r²SCAN at 500 eV (PAW, Γ point, dipole correction) then relaxed it for up to 12 steps, towards 0.12 eV/Å. Atoms tagged 0 stayed where the potentials put them, and those tagged 2 moved as one body. The undoped stacks' and crystalline oxides' values were calculated beforehand in the DFT code, with the same PAW files. A threshold shift is the vacuum step of a blank, which is the same stack with a layer of HfO₂, less this stack's.", "check_against_measurements": "This method missed its check: for six elements, differences between mean shifts were 0.32 V off, where 0.25 was allowed and predicting no change gives 0.44. That supports a large change's direction, and not its size. The other quantities are unchecked. Measured with Al alone, in other stacks: +40 mV for each 10¹⁴/cm² (Suarez-Segovia et al., IEEE Electron Device Letters), and +0.12 V for 0.56 nm of its oxide (Zheng et al., IEEE Transactions on Electron Devices, 2022). No measured shift was compared for Lu.", "limits": "There is no silicon channel, gate metal or fixed charge, and the layer was put at the interface by hand. The potentials have no explicit long-range electrostatics. PET-MAD's energies favour large dipoles more than r²SCAN's do, so it probably exaggerates differences between layers. The slab's free faces can set its gap. The melt's height is fixed by an assumed volume for each oxide, which the added thickness mostly repeats.", "note": "This is one small glass. Its step scatters from glass to glass by 0.6 to 1.2 V, depending on the layer, so only the mean of many is a prediction. A state's shares are as the DFT code divides it among the atoms, and another division would give other shares.", "zero_of_the_shifts": "The blank only adds HfO₂ to HfO₂, which should shift nothing, yet its vacuum step lies 0.26 ± 0.05 V from that of the stack with no layer, for an unknown cause. So the zero of these shifts is unsure by about that much, and those from the blank were mostly more negative than the measured ones. This layer's mean shift is negative from the blank and positive from the stack with no layer, so the calculation doesn't show which way it moves a threshold.", "threshold_shift_of_all_cells_V": {"mean": -0.041, "standard_error": 0.077, "cells": 127, "mean_from_the_stack_with_no_layer": 0.223}, "r2SCAN": {"vacuum_step_hafnia_less_silica_eV": -0.56, "slab_gap_eV": 4.109, "highest_filled_state_shares": {"O": 0.96, "Si": 0.0, "Hf": 0.04, "Al": 0.0, "Lu": 0.0}, "lowest_empty_state_shares": {"O": 0.52, "Si": 0.03, "Hf": 0.41, "Al": 0.04, "Lu": 0.01}, "threshold_shift_V": -0.542, "largest_force_left_eV_per_angstrom": 0.066, "dopants": {"Al": {"effective_coordination_number": 4.34, "oxygen_bond_angstrom": 1.832, "share_of_its_oxygens_on_Si": 0.14, "share_of_its_oxygens_on_Hf": 0.91}, "Lu": {"effective_coordination_number": 5.65, "oxygen_bond_angstrom": 2.26, "share_of_its_oxygens_on_Si": 0.64, "share_of_its_oxygens_on_Hf": 0.55}}, "Si_O_Si_bridges": 43, "oxygens_on_one_Si": 10, "O_O_bonds": 0}, "structure_from_the_learned_potentials": {"cell_angstrom": [10.5, 10.5, 29.0], "elements": "O Si O Si O O Si Si O Si O Si O O O O Si O O O O Si Si O O O Si O O O O O Si O O O O Si O O O O Si O O Si Si Si O O O Si O O Si O O O O O O Si Si O O O O O Si Si Si Si O O O O O Hf O Hf O Hf O O O O Hf O O O Hf O O O Hf Hf O O O O O Hf O O O Hf O O O O O Hf Hf Hf Hf Hf Hf O O Hf O O O O Hf Hf O Hf O O Hf O Hf O O O O Hf Hf Hf O O O O O Al Al Al O O Al O O O O O Lu Al O O Lu O Al O", "tags": "11000111100000111010100001100110101010001001010000001100100111111111110012121112111122121221121111122122122212211212212221221212222211112212121111111111111111111111", "positions_angstrom": [[2.6, 10.218, 13.071], [7.084, 1.168, 10.943], [5.775, 4.204, 5.743], [0.482, 7.724, 6.386], [7.397, 4.171, 7.752], [2.472, 3.53, 10.083], [4.767, 8.339, 11.902], [9.962, 2.319, 15.753], [4.711, 4.92, 10.698], [7.151, 4.893, 6.306], [1.87, 5.605, 8.621], [2.647, 4.184, 8.632], [4.549, 8.046, 6.644], [10.038, 4.964, 7.617], [6.942, 2.374, 9.853], [7.334, 5.435, 10.448], [5.827, 6.008, 10.146], [0.224, 9.252, 5.842], [7.987, 7.761, 9.885], [6.677, 8.81, 7.757], [6.14, 1.272, 12.254], [1.114, 0.074, 6.294], [10.056, 5.0, 5.986], [2.691, 8.866, 8.547], [0.391, 0.531, 7.662], [8.866, 6.882, 12.216], [3.922, 4.366, 12.059], [0.072, 7.45, 7.961], [1.223, 1.496, 5.513], [9.987, 5.955, 10.047], [0.945, 2.016, 11.708], [8.544, 4.627, 5.482], [2.835, 9.683, 9.954], [0.797, 4.043, 5.506], [3.526, 2.662, 12.039], [3.434, 2.932, 5.797], [6.977, 10.241, 10.136], [5.918, 7.465, 7.275], [4.088, 4.281, 7.896], [10.306, 6.548, 5.504], [3.709, 7.502, 12.771], [8.363, 1.619, 7.847], [0.286, 5.98, 8.642], [8.543, 1.333, 11.829], [2.669, 10.062, 6.347], [2.407, 6.655, 13.194], [9.507, 0.617, 8.47], [7.537, 9.067, 9.102], [5.611, 6.534, 8.567], [2.092, 7.518, 6.334], [8.942, 9.605, 8.574], [4.738, 3.371, 6.7], [10.489, 10.169, 12.363], [10.014, 1.046, 9.922], [7.131, 2.637, 8.237], [1.788, 3.089, 7.759], [2.386, 6.221, 14.752], [5.706, 2.26, 7.47], [6.842, 6.506, 6.338], [5.477, 9.229, 13.062], [4.216, 9.318, 10.728], [10.155, 1.024, 11.521], [1.415, 9.339, 12.41], [5.702, 7.291, 11.141], [2.555, 5.278, 12.298], [1.632, 9.078, 10.815], [1.05, 2.12, 16.028], [2.76, 0.84, 10.057], [2.368, 2.166, 10.937], [8.579, 6.492, 10.698], [1.808, 2.898, 6.122], [3.081, 8.616, 6.982], [10.424, 3.437, 18.837], [1.972, 9.006, 23.514], [8.289, 9.35, 13.97], [5.472, 9.004, 23.51], [5.948, 8.383, 19.26], [10.319, 7.051, 19.46], [8.692, 8.147, 19.501], [3.722, 2.606, 23.076], [2.241, 2.642, 18.581], [2.909, 1.941, 16.793], [3.658, 8.177, 18.371], [4.98, 4.968, 16.217], [3.725, 4.076, 21.685], [7.224, 4.074, 21.694], [1.784, 9.285, 18.052], [1.98, 6.563, 23.459], [0.4, 0.374, 17.795], [0.221, 4.079, 21.698], [7.221, 2.602, 23.081], [10.174, 6.072, 17.583], [7.471, 8.909, 16.811], [8.971, 6.562, 23.466], [7.077, 6.828, 19.506], [8.856, 4.392, 18.012], [1.892, 0.036, 19.828], [3.396, 0.031, 17.242], [1.609, 7.915, 19.562], [1.975, 3.754, 23.506], [7.226, 1.349, 21.495], [5.261, 9.318, 17.705], [3.73, 6.604, 21.5], [0.214, 1.353, 21.5], [4.742, 2.737, 17.553], [5.474, 5.193, 21.982], [0.219, 9.324, 21.701], [7.225, 6.602, 21.504], [7.593, 7.083, 14.835], [3.72, 9.324, 21.694], [8.97, 3.753, 23.514], [6.482, 8.792, 14.792], [3.646, 6.552, 16.597], [3.723, 7.855, 23.087], [0.568, 1.494, 19.443], [0.222, 7.857, 23.094], [8.972, 5.194, 21.99], [1.834, 5.425, 19.804], [5.473, 1.31, 23.446], [7.222, 7.854, 23.09], [3.721, 1.349, 21.495], [9.208, 0.472, 19.745], [7.224, 9.321, 21.696], [5.473, 6.56, 23.46], [8.851, 10.196, 17.995], [0.22, 2.606, 23.084], [3.957, 5.703, 18.388], [5.473, 10.438, 21.977], [0.224, 6.605, 21.509], [8.97, 9.005, 23.518], [1.97, 10.441, 21.983], [5.469, 3.752, 23.507], [6.524, 1.92, 16.888], [4.996, 8.048, 16.077], [1.888, 7.706, 16.679], [7.535, 6.077, 17.629], [1.97, 1.314, 23.451], [8.97, 10.442, 21.984], [8.703, 7.311, 16.582], [1.975, 5.195, 21.984], [6.589, 2.77, 15.024], [8.968, 1.311, 23.457], [7.048, 3.528, 17.974], [5.853, 5.203, 19.749], [9.483, 3.805, 16.216], [5.317, 4.436, 18.11], [0.951, 6.306, 16.04], [8.972, 7.622, 13.75], [1.91, 5.021, 16.9], [8.937, 5.494, 19.853], [5.098, 3.759, 14.906], [9.604, 1.96, 14.242], [6.014, 0.237, 15.286], [1.203, 7.793, 12.982], [4.873, 4.453, 13.334], [10.109, 8.6, 17.557], [7.768, 1.116, 13.941], [1.55, 4.27, 18.476], [3.899, 2.35, 15.018], [10.085, 6.986, 15.062], [4.35, 0.864, 13.48], [8.714, 1.338, 16.612], [3.132, 6.822, 19.595], [6.587, 0.363, 18.134]]}, "structure_after_r2SCAN": {"cell_angstrom": [10.5, 10.5, 29.0], "elements": "O Si O Si O O Si Si O Si O Si O O O O Si O O O O Si Si O O O Si O O O O O Si O O O O Si O O O O Si O O Si Si Si O O O Si O O Si O O O O O O Si Si O O O O O Si Si Si Si O O O O O Hf O Hf O Hf O O O O Hf O O O Hf O O O Hf Hf O O O O O Hf O O O Hf O O O O O Hf Hf Hf Hf Hf Hf O O Hf O O O O Hf Hf O Hf O O Hf O Hf O O O O Hf Hf Hf O O O O O Al Al Al O O Al O O O O O Lu Al O O Lu O Al O", "tags": "11000111100000111010100001100110101010001001010000001100100111111111110012121112111122121221121111122122122212211212212221221212222211112212121111111111111111111111", "positions_angstrom": [[2.519, 10.183, 13.019], [7.028, 1.153, 10.913], [5.775, 4.204, 5.743], [0.482, 7.724, 6.386], [7.397, 4.171, 7.752], [2.42, 3.529, 10.072], [4.685, 8.308, 11.84], [9.775, 2.294, 15.601], [4.652, 4.912, 10.637], [7.151, 4.893, 6.306], [1.87, 5.605, 8.621], [2.647, 4.184, 8.632], [4.549, 8.046, 6.644], [10.038, 4.964, 7.617], [6.908, 2.375, 9.84], [7.294, 5.405, 10.414], [5.794, 5.992, 10.132], [0.224, 9.252, 5.842], [7.968, 7.731, 9.834], [6.677, 8.81, 7.757], [6.055, 1.238, 12.195], [1.114, 0.074, 6.294], [10.056, 5.0, 5.986], [2.691, 8.866, 8.547], [0.391, 0.531, 7.662], [8.81, 6.85, 12.156], [3.83, 4.361, 11.983], [0.072, 7.45, 7.961], [1.223, 1.496, 5.513], [9.963, 5.923, 10.027], [0.891, 2.02, 11.709], [8.544, 4.627, 5.482], [2.779, 9.698, 9.935], [0.797, 4.043, 5.506], [3.478, 2.653, 11.997], [3.434, 2.932, 5.797], [6.941, 10.228, 10.111], [5.918, 7.465, 7.275], [4.088, 4.281, 7.896], [10.306, 6.548, 5.504], [3.616, 7.448, 12.663], [8.363, 1.619, 7.847], [0.286, 5.98, 8.642], [8.465, 1.298, 11.791], [2.669, 10.062, 6.347], [2.3, 6.62, 13.079], [9.507, 0.617, 8.47], [7.537, 9.067, 9.102], [5.611, 6.534, 8.567], [2.092, 7.518, 6.334], [8.942, 9.605, 8.574], [4.738, 3.371, 6.7], [10.414, 10.161, 12.333], [9.996, 1.069, 9.92], [7.131, 2.637, 8.237], [1.788, 3.089, 7.759], [2.251, 6.158, 14.624], [5.706, 2.26, 7.47], [6.842, 6.506, 6.338], [5.362, 9.206, 12.995], [4.156, 9.313, 10.688], [10.089, 1.037, 11.528], [1.33, 9.323, 12.356], [5.67, 7.279, 11.117], [2.443, 5.255, 12.168], [1.552, 9.095, 10.757], [0.852, 2.09, 15.899], [2.705, 0.85, 10.031], [2.303, 2.163, 10.922], [8.543, 6.457, 10.648], [1.808, 2.898, 6.122], [3.081, 8.616, 6.982], [10.202, 3.384, 18.683], [1.714, 8.965, 23.338], [8.15, 9.315, 13.901], [5.215, 8.963, 23.334], [5.718, 8.326, 19.086], [10.114, 7.002, 19.302], [8.468, 8.103, 19.265], [3.466, 2.565, 22.9], [2.021, 2.592, 18.444], [2.702, 1.914, 16.664], [3.432, 8.138, 18.222], [4.818, 4.923, 16.131], [3.468, 4.035, 21.509], [6.967, 4.034, 21.518], [1.552, 9.242, 17.881], [1.724, 6.522, 23.282], [0.143, 0.339, 17.626], [-0.036, 4.038, 21.522], [6.964, 2.561, 22.905], [9.985, 6.005, 17.432], [7.291, 8.846, 16.667], [8.714, 6.521, 23.29], [6.858, 6.782, 19.333], [8.637, 4.338, 17.865], [1.65, -0.007, 19.645], [3.16, -0.012, 17.062], [1.388, 7.886, 19.411], [1.718, 3.714, 23.33], [6.969, 1.308, 21.318], [5.023, 9.285, 17.555], [3.473, 6.563, 21.324], [-0.043, 1.312, 21.324], [4.528, 2.692, 17.444], [5.218, 5.152, 21.806], [-0.038, 9.283, 21.524], [6.968, 6.561, 21.327], [7.429, 7.025, 14.698], [3.463, 9.283, 21.517], [8.713, 3.712, 23.338], [6.329, 8.724, 14.718], [3.458, 6.502, 16.472], [3.466, 7.814, 22.911], [0.326, 1.443, 19.278], [-0.036, 7.816, 22.918], [8.715, 5.153, 21.814], [1.565, 5.396, 19.627], [5.216, 1.269, 23.27], [6.965, 7.813, 22.914], [3.464, 1.308, 21.318], [8.963, 0.413, 19.583], [6.967, 9.28, 21.52], [5.216, 6.519, 23.284], [8.641, 10.124, 17.844], [-0.037, 2.565, 22.908], [3.707, 5.649, 18.261], [5.216, 10.397, 21.801], [-0.033, 6.564, 21.332], [8.713, 8.964, 23.342], [1.713, 10.4, 21.807], [5.212, 3.711, 23.331], [6.297, 1.864, 16.773], [4.819, 7.986, 15.952], [1.695, 7.628, 16.543], [7.34, 6.02, 17.463], [1.713, 1.273, 23.275], [8.713, 10.401, 21.808], [8.536, 7.25, 16.456], [1.718, 5.154, 21.808], [6.396, 2.712, 14.905], [8.711, 1.27, 23.281], [6.849, 3.46, 17.852], [5.635, 5.154, 19.574], [9.274, 3.766, 16.071], [5.097, 4.386, 17.984], [0.777, 6.23, 15.897], [8.82, 7.604, 13.669], [1.713, 4.929, 16.736], [8.702, 5.459, 19.683], [4.939, 3.737, 14.807], [9.474, 1.97, 14.067], [5.799, 0.177, 15.205], [1.119, 7.773, 12.889], [4.751, 4.508, 13.27], [9.942, 8.546, 17.396], [7.643, 1.063, 13.907], [1.323, 4.215, 18.316], [3.728, 2.344, 14.916], [9.928, 6.934, 14.937], [4.276, 0.822, 13.439], [8.497, 1.278, 16.376], [2.885, 6.784, 19.439], [6.388, 0.298, 17.988]]}, "run_times": ["melt and quench of 2 cells with the learned potential PET-MAD, 64 runs (164 atoms): 2,126 to 6,002 s each on 4 vCPUs (AMD EPYC, Intel Xeon).", "r²SCAN relaxation, 128 runs (164 atoms): 113 to 1,000 s each on 16 vCPUs (AMD EPYC, Intel Xeon).", "HSE06 single point, 4 runs (164 atoms): 379 to 558 s each on 16 vCPUs (AMD EPYC)."]}